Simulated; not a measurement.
{"material": "amorphous Si₆₄Zn₂₃Zr₁₃ oxide", "nominal_atomic_percent": {"O": 63.9, "Si": 23.1, "Zn": 8.3, "Zr": 4.69}, "how_its_cells_were_made": "The learned potential PET-MAD-S 1.6 cooled 6 melts of about 100 atoms (starting temperature 3900 to 4400 K) at 85 to 96 K/ps, with its pressure corrected to DFT's, to 45% of their starting temperature, and then to 300 K in a few ps. VASP, in r²SCAN+rVV10 without spin, then relaxed each glass's atoms and volume at 0 K. Springs kept the hot anions from pairing. So fast a quench leaves more disorder than a real glass has, and the composition may really crystallise or unmix.", "cells": 6, "density": {"method": "The volume that VASP's r²SCAN+rVV10 gave after the learned potential's quench.", "known_error": "It was 4% from the measured density (root mean square) in 45 oxide glasses and dense films.", "g_per_cm3": 3.18}, "thermal_conductivity": {"method": "Calculated by the harmonic theory of Allen and Feldman, in r²SCAN+rVV10 without spin, by our plane-wave PAW DFT code. That relaxed each cell's atoms again at its volume, to 0.003 eV/Å, and found its force constants by perturbation theory, at 500 eV and Γ. They were interpolated to 4×4×4 wavevectors, with the long-ranged forces of the Born charges. A mode's diffusivity sums its couplings to the others by the heat flux, and we gave that sum's delta function a Gaussian's standard deviation of 1.3 to 1.4 meV, which is four spacings of the lower half of the modes. The modes have Bose–Einstein statistics, and the structure is frozen at every temperature. Anharmonicity, the long free paths of sound waves, any electrons' heat and a film's interfaces are left out.", "known_error": "It usually reads low, and it failed its check on films. For about 55 bulk oxide glasses at room temperature, it gave a median 0.8 of the measured value, and 0.65 to 1.1 for eight in ten. About a quarter of those were measured as diffusivities, which we multiplied by our own heat capacities. For 19 oxide and nitride films the median was 0.8 too, but that range was 0.5 to 1.6, and it predicted the changes between one laboratory's films no better than assuming none. In–Zn and In–Ga–Zn oxides read 0.45 to 0.75, and no oxide of Hf or Zr could be checked. Other temperatures are nearly unchecked, and the cold values can be much lower still, as Si₃N₄'s was at 100 K.", "numerical_tests": "In tests on three to fourteen oxide cells each, other k-points, a higher cutoff or HSE06 moved the value at 300 K by under 2%. Twice the atoms moved Al₂O₃'s by 2%, and SiO₂'s by −1 ± 8%. VASP's force constants, with our own sum, agreed within 3% in two cells.", "cautions": ["Some of these results are doubtful; see the notes after them."], "at_300_k_w_per_m_k": 0.729, "its_standard_error_over_the_cells": 0.02, "by_cell_at_300_k_w_per_m_k": {"1": 0.776, "2": 0.751, "3": 0.732, "4": 0.689, "5": 0.791, "6": 0.632}, "thermal_diffusivity_at_300_k_mm2_per_s": 0.374, "by_temperature_w_per_m_k": {"100 K": 0.393, "150 K": 0.525, "200 K": 0.615, "250 K": 0.68, "300 K": 0.729, "400 K": 0.796, "500 K": 0.839, "600 K": 0.867}, "notes_on_the_results": {"cautions": ["In cell 2, some interpolated modes away from Γ are imaginary, and are left out."]}}, "minimum_thermal_conductivity": {"method": "Cahill and Pohl's formula, for comparison, with the speeds of sound from Voigt's averages of VASP's r²SCAN+rVV10 elastic constants. For those a learned potential proposed how the ions follow a strain.", "known_error": "For about 75 oxides and nitrides, the value at 300 K was a median 1.0 times the measured one, and 0.7 to 1.6 for eight in ten. Such cells' Young's moduli average about a fifth under the measured ones, so the speeds are probably a tenth low.", "longitudinal_and_transverse_speeds_km_per_s": [5.06, 2.98], "at_300_k_w_per_m_k": 0.95, "at_high_temperature_w_per_m_k": 1.1}, "thermodynamics": {"method": "Our harmonic sums over the same r²SCAN+rVV10 modes of our DFT code, at constant volume.", "known_error": "They weren't checked against measurements. They leave out anharmonicity, expansion, the glass transition and the configurational entropy.", "heat_capacity_j_per_g_k": {"100 K": 0.243, "150 K": 0.366, "200 K": 0.465, "250 K": 0.546, "300 K": 0.612, "400 K": 0.708, "500 K": 0.772, "600 K": 0.815}, "vibrational_entropy_at_300_k_j_per_k_and_mole_of_atoms": 16.6, "zero_point_energy_mev_per_atom": 91.4}, "vibrations": {"method": "Our sums over the same harmonic r²SCAN+rVV10 modes and Allen–Feldman diffusivities of our DFT code, with the cells pooled. A participation ratio is 1 where all atoms share a mode's energy equally.", "known_error": "They weren't checked against measurements. In four cells of various glasses, VASP's wavenumbers agreed within about 5 cm⁻¹ (root mean square). So small a cell describes the lowest band poorly, and overstates a localised mode's participation ratio.", "columns": ["per cent of the modes", "their mean diffusivity in mm²/s", "per cent of the conductivity at 300 K", "their mean participation ratio at Γ", "per cent of the infrared intensity at Γ, by the Born charges of every cell"], "by_wavenumber_per_cm": {"0 to 100": [8.1, 0.659, 21.7, 0.27, 0.4], "100 to 200": [14.7, 0.513, 29.8, 0.38, 1.5], "200 to 300": [13.5, 0.391, 19.4, 0.41, 3.7], "300 to 400": [12.3, 0.286, 11.6, 0.42, 6.1], "400 to 500": [11.4, 0.251, 8.1, 0.39, 9.8], "500 to 600": [8.0, 0.189, 3.6, 0.28, 7.6], "600 to 700": [4.9, 0.154, 1.5, 0.21, 5.1], "700 to 800": [4.8, 0.167, 1.3, 0.22, 4.5], "800 to 900": [4.5, 0.093, 0.5, 0.13, 8.9], "900 to 1000": [6.2, 0.155, 0.9, 0.14, 20.4], "1000 to 1100": [7.0, 0.235, 1.1, 0.19, 22.4], "1100 to 1200": [4.3, 0.229, 0.5, 0.12, 8.4], "1200 to 1300": [0.5, 0.163, 0.0, 0.04, 1.3]}}, "dielectric_response": {"method": "Perturbation theory in r²SCAN+rVV10 by our DFT code, on a shifted 2×2×2 mesh, with the ions' part from the harmonic modes at Γ. One soft mode can dominate that part in a cell, so these are medians over every cell.", "known_error": "These weren't themselves checked against measurements. In 356 oxide cells both constants were a median 2% above those of a method in VASP, whose static constant erred by about 25% against measured oxides. That one was 1.6 to 1.8 times too high for five of nine films with much La or Zr, and only 0.4 to 0.6 of the four highest measured constants, those of Nb₂O₅, SrTa₂O₆, LaLuO₃ and a bismuth borate.", "electronic_dielectric_constant": 2.71, "static_dielectric_constant": 6.62, "mean_born_charges_e": {"O": -1.79, "Si": 3.31, "Zn": 2.03, "Zr": 4.44}}, "run_times": ["r²SCAN+rVV10 relaxation, perturbation theory with a field and Allen–Feldman sums in our DFT code, 6 runs (99 to 100 atoms): 470 to 589 s each on 16 vCPUs (AMD EPYC)."]}